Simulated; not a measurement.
{"molecule": "Ti(vinyl)4", "what": "How tetravinyltitanium ionises, takes up an electron and breaks into ions, in the gas", "formula": "C8H12Ti", "ligands": {"vinyl": "vinyl"}, "about": "Each species is calculated as one molecule in vacuum, in its lowest form found. Molecules are chosen to fill series, and some have never been made.", "series": ["The ions of M(vinyl)4, in the gas", "The ions of TiX4, in the gas", "The ions of TiH₄₋ₙ(vinyl)ₙ, in the gas", "The ions of Ti(vinyl)₄₋ₙClₙ, in the gas", "The ions of Ti(vinyl)₄₋ₙ(NMe2)ₙ, in the gas", "The ions of Ti(vinyl)₄₋ₙ(OMe)ₙ, in the gas", "Ions by the loss of vinyl from M(vinyl)4, in the gas", "Ions by the loss of X from TiX4, in the gas"], "method": {"program": "PySCF 2.15.1, with density fitting. Our own code converges most of its orbitals, by direct minimisation, moves the atoms, and does some of its sums in a faster order.", "structures": "Relaxed in ωB97X-D3(BJ) and def2-TZVP (def2-SVP on C and H past 12 atoms), with core potentials beyond Kr, and with diffuse s and p functions for an anion. Differences of its forces gave the harmonic vibrations. Hirshfeld's charges and spins rest on spherical, spin-restricted Hartree–Fock atoms in their ground configurations, with fractional fillings.", "search": "A neutral's shapes, conformers and spins were searched with the learned potential OrbMol-v2, and then with DFT. Each ion was relaxed in its likely spins, first in def2-SVP, from the neutral's structure, from forms that the potential proposed and, with up to 8 atoms, from stretched and bent ones. It's the lowest form that any start reached, even if its bonds changed. Other isomers weren't searched for, and may lie lower.", "energies": "Differences of single points on those structures, with all electrons and scalar relativity (X2C), in x2c-TZVPPall with diffuse s, p and d functions (on H, x2c-TZVPall with a diffuse s). Each electronic state is the lowest found in ωB97X-D3(BJ), and the other methods start from it. Open shells are unrestricted, and so is a singlet where that was found to lower it. The main method is ωB97M-V, whose VV10 term is added after convergence, and B2GP-PLYP is a double hybrid. Each species has the spin that is lowest in ωB97M-V, unless all three other functionals put another lower. PBE0, and r²SCAN more so, tend to spread a hole or an extra electron too widely, which makes such ions too stable. An anion counts only if it holds its electron, in ωB97M-V and at its own structure, since the energy of one that doesn't depends on the basis.", "CCSD(T)": "On BHandHLYP's determinant of the same state, in x2c-QZVPPall with diffuse s to f functions (on H, x2c-TZVPPall with diffuse s and p). The empty orbitals are cut to the natural ones with fillings over about 10⁻⁴, and MP2 adds the rest. The valence is correlated, with the outer core of groups 1 to 12 and the filled d shell of groups 13 and 14. It isn't extrapolated to a complete basis.", "shared_terms": "Every method's value includes the same spin–orbit shift, from two-component X2C with Boettger's screening, in a split-valence basis, with 30% exact and 70% non-collinear Slater exchange, whose spin part is scaled where a transition metal's spin would otherwise change. In tests that scaling itself lowered a state by up to 0.14 eV (2% of an ionisation energy), and which states had it isn't recorded. The shift can also miss much of a degenerate level's lowering, which matters most in small radicals of heavy metals. Adiabatic values and thresholds are for 0 K, with the same unscaled zero-point energies. Vertical ones have none. An affinity is positive where the anion lies below the neutral.", "neutrals_whose_search_was_refined_in_PBE0-D3(BJ)_in_dft": ["Ti(vinyl)4", "Ti(vinyl)3", "C2H3"]}, "checks_against_measurements": ["On 24 measured vertical ionisation energies of transition metals' compounds (d⁰ and d¹⁰ halides and oxides, metallocenes and two carbonyls), ωB97M-V is off by a mean of 0.22 eV (2.3%), which passes the limit of 5% that was set beforehand, as do its trends. It had no case like this one, so this counts as unchecked.", "On 23 measured adiabatic ionisation energies of transition metals' compounds (small oxides, carbonyls, Cp compounds and three monofluorides), ωB97M-V is off by a mean of 0.22 eV (2.9%), which passes the limit of 5% that was set beforehand, as do its trends. It had no case like this one, so this counts as unchecked.", "On 36 measured adiabatic electron affinities of transition metals' compounds (mostly oxides and carbonyls, with only two halides), ωB97M-V is off by a mean of 0.20 eV (9.8%), which passes the limit of 12% that was set beforehand, as do its trends. It had no case like this one, so this counts as unchecked.", "On 14 measured vertical detachment energies (two thirds of them of metal halides' closed-shell anions), ωB97M-V is off by a mean of 0.13 eV (2.7%), but that is too few to judge. It gave no value for 1 more. Its mean signed error is -2.0%, and its largest is 0.22 eV. Its differences between related molecules are 17% off, and 5 of the 5 that are clearly not zero have the right sign. The other methods' mean errors are PBE0-D3(BJ) 11.1% on 14, r²SCAN-D4 15.0% on 14, B2GP-PLYP-D3(BJ) 5.4% on 14, CCSD(T) 1.2% on 14.", "On 16 measured thresholds of dissociative ionisation (of halomethanes, three hydrides and three carbonyls), ωB97M-V is off by a mean of 0.25 eV (2.1%), which passes the limit of 3% that was set beforehand, as do its trends. It had no case like this one, so this counts as unchecked.", "Vertical affinities and the other thresholds have no check of their own."], "check_of_the_search": "120 of these molecules, of up to 25 atoms, were drawn at random and calculated again from other starts, with twice the search. Of 63 main-group ones, 59 kept their ionisation energies and adiabatic affinity within 0.05 eV (about 0.5% of an ionisation energy), and in 1 a value changed by over 0.2 eV or only one search found the ion. Of 57 with a transition metal, 54 kept their ionisation energies and adiabatic affinity within 0.05 eV (about 0.5% of an ionisation energy), and in none a value changed by over 0.2 eV or only one search found the ion.", "check_in_a_second_code": "Psi4 1.11 repeated ωB97M-V's single points for 56 small molecules drawn at random, from its own first guess and with no search for the electronic state. Of 99 adiabatic ionisation energies and affinities, 88 agree within 0.02 eV (about 0.2% of an ionisation energy, or 1% of an affinity), and 9 differ by over 0.1 eV. In 8 of those Psi4's total energies are the higher, as they would be if it stopped in a higher state. The median difference is 0.3 meV. ", "doubts": ["Some of these results are doubtful; see the notes after them."], "ionisation": {"vertical_ionisation_energy": {"eV": {"ωB97M-V": 9.32, "PBE0-D3(BJ)": 8.94, "r²SCAN-D4": 8.64, "B2GP-PLYP-D3(BJ)": 9.33, "CCSD(T)": 9.48}, "agreement": "They agree on its sign, and span 0.84 eV (9% of ωB97M-V's).", "of_which_eV": {"spin–orbit": 0.0}}, "adiabatic_ionisation_energy": {"the_ion_is": "rearranged", "eV": {"ωB97M-V": 4.98, "PBE0-D3(BJ)": 4.85, "r²SCAN-D4": 4.95, "B2GP-PLYP-D3(BJ)": 5.21, "CCSD(T)": 5.2}, "agreement": "They agree on its sign, and span 0.36 eV (7% of ωB97M-V's).", "of_which_eV": {"zero-point": 0.15, "spin–orbit": 0.0}}, "the_ion's_relaxation_from_the_neutral's_structure_in_ωB97M-V_eV": -4.5, "the_orbital_that_is_emptied_in_ωB97M-V": {"percent_on": {"C 2p": 72, "Ti 3d": 14, "H 1s": 9}, "rms_radius_Å": 1.9, "without_that_electron_it_is_a": "doublet"}, "notes": ["Ti(vinyl)4⁺ has 2 new Ti–C contacts at a bonding distance (2.30 Å), 2 new Ti–H contacts at a bonding distance (2.04 Å) and 1 new C–C contact at a bonding distance (1.47 Å).", "A spectrum is unlikely to show the adiabatic value, since that form is so unlike the neutral, and a barrier may lie between them."]}, "attachment": {"vertical_electron_affinity": {"eV": {"ωB97M-V": 0.72, "PBE0-D3(BJ)": 0.66, "r²SCAN-D4": 0.59, "B2GP-PLYP-D3(BJ)": 0.39}, "agreement": "They agree on its sign, and span 0.33 eV (46% of ωB97M-V's).", "no_value": {"CCSD(T)": "Its run crashed, or ran out of time or memory."}, "of_which_eV": {"spin–orbit": 0.0}}, "adiabatic_electron_affinity": {"eV": {"ωB97M-V": 1.37, "PBE0-D3(BJ)": 1.28, "r²SCAN-D4": 1.14, "B2GP-PLYP-D3(BJ)": 1.03}, "agreement": "They agree on its sign, and span 0.34 eV (25% of ωB97M-V's).", "no_value": {"CCSD(T)": "Its run crashed, or ran out of time or memory."}, "of_which_eV": {"zero-point": 0.1, "spin–orbit": 0.0}}, "anion's_vertical_detachment_energy": {"eV": {"ωB97M-V": 1.75, "PBE0-D3(BJ)": 1.61, "r²SCAN-D4": 1.44, "B2GP-PLYP-D3(BJ)": 1.38}, "agreement": "They agree on its sign, and span 0.37 eV (21% of ωB97M-V's).", "no_value": {"CCSD(T)": "Its run crashed, or ran out of time or memory."}, "of_which_eV": {"spin–orbit": 0.0}}, "the_ion's_relaxation_from_the_neutral's_structure_in_ωB97M-V_eV": -0.56, "the_extra_electron's_orbital_in_the_relaxed_anion_in_ωB97M-V": {"percent_on": {"Ti 3d": 82, "C 2p": 15}, "rms_radius_Å": 1.6, "without_that_electron_it_is_a": "singlet"}}, "breaking": {"a_threshold_is": "The least energy that an electron has to bring, for two parts at rest in their lowest forms. An ion can appear later than that, since no barrier or rate of breaking is calculated, and attachment happens only at the molecule's resonances, which aren't calculated either. A negative threshold means that the step gives out energy. To break a bond into neutrals or an ion pair, an electron usually has to excite the molecule first, which can take several eV more than the energy given. Only the breaks that are listed were calculated, and another, such as one within a ligand or the loss of H2 or HX, may need less.", "breaks": [{"parts": [{"species": "Ti(vinyl)3", "name": "trivinyltitanium", "spins": {"Ti(vinyl)3": "doublet", "Ti(vinyl)3⁺": "singlet", "Ti(vinyl)3⁻": "triplet"}, "in_ωB97M-V_eV": {"adiabatic ionisation energy": 6.24, "adiabatic electron affinity, to Ti(vinyl)3⁻ (rearranged)": 0.6}, "notes": ["Ti(vinyl)3 has 3 further Ti–C contacts at a bonding distance (2.35, 2.39, 2.43 Å) and 3 further Ti–H contacts at a bonding distance (2.05, 2.13, 2.17 Å).", "Ti(vinyl)3⁻ has 2 stretched or broken Ti–H bonds (3.19, 3.50 Å)."]}, {"species": "C2H3", "name": "vinyl radical", "spins": {"C2H3": "doublet", "C2H3⁺": "singlet", "C2H3⁻": "singlet"}, "in_ωB97M-V_eV": {"adiabatic ionisation energy": 8.45, "adiabatic electron affinity": 0.7}}], "thresholds": [{"bond dissociation energy at 0 K": "Ti(vinyl)4 → Ti(vinyl)3 + C2H3", "eV": {"ωB97M-V": 2.51, "PBE0-D3(BJ)": 2.54, "r²SCAN-D4": 2.55, "B2GP-PLYP-D3(BJ)": 2.84, "CCSD(T)": 2.75}, "agreement": "They agree on its sign, and span 0.33 eV (13% of ωB97M-V's).", "of_which_eV": {"zero-point": -0.13, "spin–orbit": 0.0}}, {"dissociative ionisation": "e⁻ + Ti(vinyl)4 → Ti(vinyl)3⁺ + C2H3 + 2 e⁻", "eV": {"ωB97M-V": 8.75, "PBE0-D3(BJ)": 8.7, "r²SCAN-D4": 8.58, "B2GP-PLYP-D3(BJ)": 8.79, "CCSD(T)": 8.85}, "agreement": "They agree on its sign, and span 0.27 eV (3% of ωB97M-V's).", "of_which_eV": {"zero-point": -0.12, "spin–orbit": 0.0}, "dissociation_energy_of_Ti(vinyl)4⁺_into_these_in_ωB97M-V_eV": 3.78}, {"dissociative ionisation": "e⁻ + Ti(vinyl)4 → Ti(vinyl)3 + C2H3⁺ + 2 e⁻", "eV": {"ωB97M-V": 10.96, "PBE0-D3(BJ)": 11.24, "r²SCAN-D4": 11.3, "B2GP-PLYP-D3(BJ)": 11.42, "CCSD(T)": 11.38}, "agreement": "They agree on its sign, and span 0.46 eV (4% of ωB97M-V's).", "of_which_eV": {"zero-point": -0.18, "spin–orbit": 0.0}, "dissociation_energy_of_Ti(vinyl)4⁺_into_these_in_ωB97M-V_eV": 5.98}, {"dissociative attachment": "e⁻ + Ti(vinyl)4 → Ti(vinyl)3⁻ (rearranged) + C2H3", "eV": {"ωB97M-V": 1.9, "PBE0-D3(BJ)": 1.97, "r²SCAN-D4": 2.07, "B2GP-PLYP-D3(BJ)": 2.35, "CCSD(T)": 2.3}, "agreement": "They agree on its sign, and span 0.45 eV (24% of ωB97M-V's).", "of_which_eV": {"zero-point": -0.23, "spin–orbit": 0.0}, "dissociation_energy_of_Ti(vinyl)4⁻_into_these_in_ωB97M-V_eV": 3.28}, {"dissociative attachment": "e⁻ + Ti(vinyl)4 → Ti(vinyl)3 + C2H3⁻", "eV": {"ωB97M-V": 1.81, "PBE0-D3(BJ)": 2.01, "r²SCAN-D4": 2.09, "B2GP-PLYP-D3(BJ)": 2.24, "CCSD(T)": 2.09}, "agreement": "They agree on its sign, and span 0.43 eV (24% of ωB97M-V's).", "of_which_eV": {"zero-point": -0.16, "spin–orbit": 0.0}, "dissociation_energy_of_Ti(vinyl)4⁻_into_these_in_ωB97M-V_eV": 3.18}, {"ion pair": "e⁻ + Ti(vinyl)4 → Ti(vinyl)3⁺ + C2H3⁻ + e⁻", "eV": {"ωB97M-V": 8.05, "PBE0-D3(BJ)": 8.18, "r²SCAN-D4": 8.12, "B2GP-PLYP-D3(BJ)": 8.19, "CCSD(T)": 8.18}, "agreement": "They agree on its sign, and span 0.14 eV (2% of ωB97M-V's).", "of_which_eV": {"zero-point": -0.14, "spin–orbit": 0.0}}]}], "notes": ["In ωB97M-V the lowest dissociative ionisation here is e⁻ + Ti(vinyl)4 → Ti(vinyl)3⁺ + C2H3 + 2 e⁻, at 8.75 eV. It's the lowest in the other methods too.", "In ωB97M-V the lowest dissociative attachment here is e⁻ + Ti(vinyl)4 → Ti(vinyl)3 + C2H3⁻, at 1.81 eV. Another is lower in PBE0-D3(BJ) and r²SCAN-D4."]}, "structures": [{"species": "Ti(vinyl)4", "spin": "singlet", "in_ωB97X-D3(BJ)": {"parts": [{"part": "Ti", "count": 1, "Hirshfeld_charge_e": 0.48}, {"part": "vinyl", "count": 1, "distances_Å": {"Ti–C": 2.068}, "Hirshfeld_charge_e": -0.17}, {"part": "vinyl", "count": 3, "distances_Å": {"Ti–C": 2.041}, "Hirshfeld_charge_e": -0.11}], "angles_degrees": {"C–Ti–C": [107, 109, 110, 111, 112]}, "zero_point_energy_eV": 4.491, "atoms_Å": "Ti 0.000 0.000 0.000; C 1.131 2.707 -0.769; C 0.132 1.830 -0.954; H 1.952 2.514 -0.068; H 1.186 3.663 -1.311; H -0.646 2.105 -1.685; C 1.035 -1.356 -2.138; C -0.120 -1.426 -1.455; H 1.809 -0.612 -1.883; H 1.294 -2.009 -2.984; H -0.872 -2.174 -1.736; C -2.731 0.159 0.242; C -1.716 0.020 1.110; H -2.552 0.239 -0.843; H -3.791 0.201 0.530; H -1.930 -0.060 2.184; C 1.534 0.633 2.149; C 1.651 -0.278 1.169; H 2.253 0.758 2.972; H 0.684 1.337 2.179; H 2.505 -0.967 1.164"}}, {"species": "Ti(vinyl)4⁺", "spin": "doublet", "⟨S²⟩_in_ωB97M-V": 0.76, "starts_relaxed": {"by the learned potential": 38, "by DFT": 4}, "in_ωB97X-D3(BJ)": {"parts": [{"part": "Ti", "count": 1, "Hirshfeld_charge_e": 0.39, "Hirshfeld_spin": 0.73}, {"part": "vinyl", "count": 2, "distances_Å": {"Ti–C": 2.371}, "Hirshfeld_charge_e": 0.24, "Hirshfeld_spin": 0.1}, {"part": "vinyl", "count": 2, "distances_Å": {"Ti–C": 1.983}, "Hirshfeld_charge_e": 0.07, "Hirshfeld_spin": 0.03}], "angles_degrees": {"C–Ti–C": [36, 109, 122, 125, 126]}, "zero_point_energy_eV": 4.646, "atoms_Å": "Ti 0.000 0.000 0.000; C 0.290 2.466 -0.676; C -0.986 2.006 -0.791; H 0.728 2.697 0.303; H 0.882 2.726 -1.558; H -1.413 1.819 -1.785; C 0.273 -1.023 -2.046; C -0.168 -1.711 -0.987; H 0.582 0.055 -1.955; H 0.432 -1.364 -3.075; H -0.420 -2.774 -1.010; C -2.516 0.425 0.337; C -1.754 1.552 0.374; H -2.740 -0.083 -0.609; H -3.020 0.050 1.233; H -1.576 2.062 1.330; C 0.680 -0.212 2.191; C 1.573 -0.114 1.201; H 0.850 -0.298 3.271; H -0.425 -0.255 1.980; H 2.656 -0.132 1.349"}}, {"species": "Ti(vinyl)4⁻", "spin": "doublet", "⟨S²⟩_in_ωB97M-V": 0.76, "starts_relaxed": {"by the learned potential": 38, "by DFT": 3}, "in_ωB97X-D3(BJ)": {"parts": [{"part": "Ti", "count": 1, "Hirshfeld_charge_e": 0.43, "Hirshfeld_spin": 0.83}, {"part": "vinyl", "count": 4, "distances_Å": {"Ti–C": 2.147}, "Hirshfeld_charge_e": -0.36, "Hirshfeld_spin": 0.04}], "angles_degrees": {"C–Ti–C": [104, 108, 110, 112, 113]}, "zero_point_energy_eV": 4.394, "atoms_Å": "Ti 0.000 0.000 0.000; C 1.439 2.731 -0.756; C 0.373 1.916 -0.893; H 2.278 2.476 -0.091; H 1.549 3.690 -1.292; H -0.393 2.293 -1.601; C 0.624 -1.286 -2.708; C 0.109 -1.549 -1.491; H 0.944 -0.270 -2.987; H 0.766 -2.049 -3.494; H -0.181 -2.607 -1.333; C -2.958 -1.003 0.313; C -2.001 -0.151 0.735; H -2.765 -1.729 -0.491; H -3.979 -1.033 0.731; H -2.323 0.528 1.550; C 2.104 0.556 2.316; C 1.331 -0.324 1.647; H 2.735 0.283 3.179; H 2.147 1.618 2.033; H 1.380 -1.358 2.046"}}], "notes_on_the_results": {"doubts": ["ωB97M-V is 0.42 eV from CCSD(T) for e⁻ + Ti(vinyl)4 → Ti(vinyl)3 + C2H3⁺ + 2 e⁻ (and over 0.35 eV for 1 more threshold), so the main value is unsure.", "The methods disagree on the spin of Ti(vinyl)3⁻: the singlet is lower in B2GP-PLYP-D3(BJ), by up to 0.30 eV. The relaxed Ti(vinyl)3⁻ is taken as the triplet in every method.", "In B2GP-PLYP-D3(BJ), Ti(vinyl)4⁺ at the neutral's structure slid away from the electronic state that it started in."]}, "run_times": ["ωB97X-D3(BJ) relaxations of a neutral species, with its vibrations, and its single points in four functionals and with spin–orbit coupling, and its ions at that structure, its Hartree–Fock orbitals and its dipole in small fields, in PySCF, 2 runs (16 to 21 atoms): 1,149 to 1,765 s each on 8 vCPUs (AMD EPYC, Intel Xeon).", "CCSD(T) in a quadruple-zeta basis, in PySCF, 4 runs (21 atoms): 1,468 to 21,522 s each on 32 vCPUs (AMD EPYC, Intel Xeon).", "CCSD(T) in a quadruple-zeta basis, in PySCF, with no result as it ran out of memory, 2 runs: 2,806 to 10,591 s each on 32 vCPUs (AMD EPYC).", "CCSD(T) in a quadruple-zeta basis, in PySCF, with no result as it passed its time limit, 2 runs: 21,604 s each on 60 vCPUs (AMD EPYC, Intel Xeon).", "search over the ions' shapes, conformers and spins, with the learned potential OrbMol-v2, 3 runs (5 to 21 atoms): 47 to 183 s each on 4 vCPUs (AMD EPYC).", "ωB97X-D3(BJ) relaxations of a cation, with its vibrations, and its single points in four functionals and with spin–orbit coupling, in PySCF, 2 runs (16 to 21 atoms): 701 to 1,446 s each on 8 vCPUs (AMD EPYC).", "ωB97X-D3(BJ) relaxations of an anion, with its vibrations, and its single points in four functionals and with spin–orbit coupling, in PySCF, 2 runs (16 to 21 atoms): 1,789 to 2,104 s each on 8 vCPUs (AMD EPYC).", "CCSD(T) in a quadruple-zeta basis, in PySCF, 5 runs (16 atoms): 392 to 5,873 s each on 16 vCPUs (AMD EPYC, Intel Xeon).", "ωB97X-D3(BJ) relaxations of a neutral species, with its vibrations, and its single points in four functionals and with spin–orbit coupling, and its ions at that structure, its Hartree–Fock orbitals and its dipole in small fields, in PySCF (5 atoms): 86 s on 4 vCPUs (AMD EPYC).", "CCSD(T) in a quadruple-zeta basis, in PySCF, 3 runs (5 atoms): 15 to 20 s each on 4 vCPUs (AMD EPYC).", "ωB97X-D3(BJ) relaxations of a cation, with its vibrations, and its single points in four functionals and with spin–orbit coupling, in PySCF (5 atoms): 48 s on 4 vCPUs (AMD EPYC).", "ωB97X-D3(BJ) relaxations of an anion, with its vibrations, and its single points in four functionals and with spin–orbit coupling, in PySCF (5 atoms): 56 s on 4 vCPUs (AMD EPYC)."]}